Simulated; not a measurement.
{"material": "amorphous SiO₂/largely crystalline HfO₂ with an oxide layer of 75% Po and 25% Ra", "family": "dipole layers between amorphous silica and largely crystalline hafnia", "design": {"dopant": "Ra", "codopant": "Po", "share": 75}, "added_cations_1e14_per_cm2": {"Po": 5.44, "Ra": 1.81}, "method": "Learned potentials made this structure. NEP89 quenched the two films, and PET-MAD relaxed them, and then, with every mass set to 25 u, melted the middle of the stack at 5000 K, held it at 3200 K for 4.5 ps, cooled it to 1400 K in 9 ps and then to 100 K, and relaxed it. r²SCAN at 500 eV (PAW, Γ point, dipole correction) then relaxed it for up to 12 steps, towards 0.12 eV/Å. Atoms tagged 0 stayed where the potentials put them, and those tagged 2 moved as one body. The undoped stacks' and crystalline oxides' values were calculated beforehand in the DFT code, with the same PAW files. A threshold shift is the vacuum step of a blank, which is the same stack with a layer of HfO₂, less this stack's.", "check_against_measurements": "This method missed its check: for six elements, differences between mean shifts were 0.32 V off, where 0.25 was allowed and predicting no change gives 0.44. That supports a large change's direction, and not its size. The other quantities are unchecked. No measured shift was compared for Po. No measured shift was compared for Ra.", "limits": "There is no silicon channel, gate metal or fixed charge, and the layer was put at the interface by hand. The potentials have no explicit long-range electrostatics. PET-MAD's energies favour large dipoles more than r²SCAN's do, so it probably exaggerates differences between layers. The slab's free faces can set its gap. The melt's height is fixed by an assumed volume for each oxide, which the added thickness mostly repeats.", "note": "This is one small glass. Its step scatters from glass to glass by 0.6 to 1.2 V, depending on the layer, so only the mean of many is a prediction. A state's shares are as the DFT code divides it among the atoms, and another division would give other shares.", "zero_of_the_shifts": "The blank only adds HfO₂ to HfO₂, which should shift nothing, yet its vacuum step lies 0.26 ± 0.05 V from that of the stack with no layer, for an unknown cause. So the zero of these shifts is unsure by about that much, and those from the blank were mostly more negative than the measured ones.", "threshold_shift_of_all_cells_V": {"mean": -1.266, "standard_error": 0.074, "cells": 126, "mean_from_the_stack_with_no_layer": -0.997}, "r2SCAN": {"vacuum_step_hafnia_less_silica_eV": -0.623, "slab_gap_eV": 3.299, "highest_filled_state_shares": {"O": 0.96, "Si": 0.0, "Hf": 0.04, "Po": 0.0, "Ra": 0.0}, "lowest_empty_state_shares": {"O": 0.47, "Si": 0.04, "Hf": 0.02, "Po": 0.47, "Ra": 0.0}, "threshold_shift_V": -0.467, "largest_force_left_eV_per_angstrom": 0.722, "dopants": {"Po": {"effective_coordination_number": 3.57, "oxygen_bond_angstrom": 2.069, "share_of_its_oxygens_on_Si": 0.28, "share_of_its_oxygens_on_Hf": 0.5}, "Ra": {"effective_coordination_number": 5.93, "oxygen_bond_angstrom": 2.775, "share_of_its_oxygens_on_Si": 0.23, "share_of_its_oxygens_on_Hf": 0.77}}, "Si_O_Si_bridges": 42, "oxygens_on_one_Si": 12, "O_O_bonds": 0}, "structure_from_the_learned_potentials": {"cell_angstrom": [10.5, 10.5, 30.0], "elements": "O O O Si O O Si Si O O O O O O Si O O Si Si O O O Si O O Si Si Si Si O O O Si Si O O O O O O O O O Si O Si O O O O O O Si Si Si O Si O Si O Si O O Si O Si Si O O O O O O O Hf Hf O O O Hf O O O Hf O Hf Hf O O O O Hf O Hf O O Hf O Hf O Hf O O Hf O Hf O O O O O O Hf O O O O Hf Hf Hf O O O O O Hf O Hf O O O Hf Hf Hf O O Hf O Hf O O O O O Po O O Po O O Po O Po O O O Po Ra Po O O O O O Ra O", "tags": "0101010001001100011110011111000000101000011100110011001110000000111100112121111221111222211111112111122221221222211122112221111212112112212211211111111111111111111111", "positions_angstrom": [[1.491, 1.993, 8.849], [2.409, 4.246, 10.25], [9.067, 2.102, 5.344], [5.067, 3.26, 17.802], [9.126, 8.83, 7.501], [4.319, 5.899, 11.352], [10.117, 4.784, 8.225], [3.852, 3.66, 6.512], [1.049, 8.034, 7.568], [4.59, 8.334, 10.414], [8.272, 7.332, 5.501], [5.706, 0.946, 8.07], [7.3, 2.207, 9.675], [0.314, 10.177, 8.944], [5.2, 6.271, 7.127], [8.322, 10.027, 5.306], [3.523, 3.583, 8.073], [0.634, 0.992, 9.8], [1.227, 4.757, 13.398], [2.009, 5.733, 12.337], [8.427, 8.938, 11.808], [2.605, 4.09, 5.6], [10.39, 8.672, 8.504], [1.467, 0.574, 11.143], [8.994, 6.307, 11.605], [8.389, 2.243, 10.857], [7.354, 10.103, 11.453], [9.524, 4.796, 11.319], [1.323, 4.971, 5.975], [8.034, 4.657, 5.697], [4.728, 7.453, 6.121], [4.507, 6.543, 8.574], [7.152, 0.854, 8.822], [3.943, 8.838, 6.417], [2.418, 6.986, 9.941], [4.949, 4.838, 6.423], [10.124, 4.765, 9.818], [9.481, 3.463, 7.521], [6.614, 1.457, 5.625], [8.233, 0.871, 7.602], [0.058, 4.29, 5.235], [7.247, 10.1, 9.823], [3.916, 8.235, 12.924], [3.678, 7.75, 9.192], [1.112, 4.947, 7.603], [1.286, 8.006, 5.955], [9.836, 1.817, 10.295], [3.782, 2.017, 10.242], [4.82, 10.1, 5.99], [6.773, 6.34, 7.388], [8.286, 3.747, 11.42], [10.021, 7.908, 9.873], [9.26, 3.594, 5.904], [5.319, 1.043, 6.48], [2.774, 2.947, 9.341], [2.031, 3.477, 13.957], [4.78, 7.394, 11.797], [9.29, 6.03, 7.586], [9.034, 8.709, 5.877], [0.013, 8.662, 5.227], [8.076, 6.075, 6.504], [2.578, 8.879, 5.567], [1.52, 6.485, 5.478], [8.101, 0.973, 5.98], [4.982, 3.911, 16.274], [2.76, 5.671, 10.92], [9.565, 7.837, 11.423], [0.288, 8.053, 12.445], [3.565, 8.89, 7.996], [4.25, 2.17, 6.084], [2.671, 3.946, 20.953], [7.988, 1.068, 11.916], [6.942, 5.45, 24.066], [10.364, 10.194, 20.428], [4.23, 5.687, 24.166], [0.062, 1.654, 19.927], [2.252, 1.025, 20.655], [0.629, 5.788, 14.495], [10.061, 7.272, 20.254], [4.347, 1.784, 24.206], [8.254, 0.335, 24.208], [3.868, 2.239, 18.418], [7.742, 3.943, 21.019], [1.364, 7.428, 19.14], [10.497, 4.22, 12.445], [7.012, 7.377, 23.38], [1.448, 3.643, 22.597], [5.309, 7.4, 24.599], [0.028, 3.567, 24.186], [6.99, 9.704, 20.32], [8.453, 5.665, 18.635], [1.75, 1.465, 14.44], [3.352, 0.961, 13.192], [9.2, 5.292, 20.418], [8.202, 1.438, 21.841], [4.377, 9.92, 18.597], [9.605, 9.157, 24.001], [2.264, 6.815, 21.062], [5.595, 8.871, 13.976], [0.374, 6.7, 17.564], [7.072, 2.168, 20.146], [8.071, 8.135, 24.773], [8.358, 6.26, 22.235], [9.221, 5.186, 23.76], [5.738, 2.033, 22.773], [2.629, 0.382, 17.916], [2.761, 2.193, 23.124], [4.941, 5.474, 22.351], [4.822, 9.196, 15.8], [2.376, 5.099, 23.603], [3.025, 0.076, 24.366], [8.53, 9.09, 22.291], [6.432, 3.955, 22.618], [5.323, 3.554, 20.828], [3.474, 9.573, 21.988], [8.703, 1.593, 19.191], [10.304, 6.846, 24.246], [4.22, 9.013, 23.836], [4.996, 9.295, 20.389], [9.009, 6.99, 17.193], [4.678, 3.734, 24.68], [5.538, 0.094, 24.326], [8.066, 3.374, 23.664], [4.994, 7.315, 20.028], [7.676, 2.642, 14.687], [8.878, 8.999, 20.162], [10.313, 3.742, 19.879], [9.432, 1.878, 23.543], [1.793, 9.119, 18.261], [0.253, 0.429, 24.153], [1.038, 1.553, 18.256], [3.79, 2.291, 20.425], [6.874, 0.194, 22.7], [3.939, 5.602, 20.291], [6.536, 2.778, 18.305], [2.924, 7.427, 24.062], [1.734, 0.297, 22.632], [2.827, 6.232, 18.687], [1.34, 6.904, 22.854], [5.845, 8.848, 22.433], [0.358, 1.933, 22.066], [0.11, 5.197, 22.177], [0.882, 8.873, 22.969], [5.364, 0.968, 20.65], [6.417, 10.36, 16.78], [6.23, 7.363, 12.495], [8.115, 5.51, 16.001], [3.524, 0.284, 11.348], [2.622, 0.897, 16.036], [4.73, 4.636, 18.63], [7.614, 6.014, 14.088], [10.39, 2.177, 14.919], [8.952, 0.759, 14.523], [5.97, 4.828, 14.022], [6.817, 10.347, 14.721], [5.429, 1.559, 16.372], [5.666, 2.834, 14.616], [9.317, 3.321, 17.099], [0.763, 8.007, 14.443], [0.577, 10.238, 14.271], [9.429, 7.932, 15.225], [8.435, 8.559, 18.216], [5.942, 10.04, 12.206], [8.538, 0.659, 16.487], [4.746, 6.749, 17.063], [6.594, 7.463, 15.051]]}, "structure_after_r2SCAN": {"cell_angstrom": [10.5, 10.5, 30.0], "elements": "O O O Si O O Si Si O O O O O O Si O O Si Si O O O Si O O Si Si Si Si O O O Si Si O O O O O O O O O Si O Si O O O O O O Si Si Si O Si O Si O Si O O Si O Si Si O O O O O O O Hf Hf O O O Hf O O O Hf O Hf Hf O O O O Hf O Hf O O Hf O Hf O Hf O O Hf O Hf O O O O O O Hf O O O O Hf Hf Hf O O O O O Hf O Hf O O O Hf Hf Hf O O Hf O Hf O O O O O Po O O Po O O Po O Po O O O Po Ra Po O O O O O Ra O", "tags": "0101010001001100011110011111000000101000011100110011001110000000111100112121111221111222211111112111122221221222211122112221111212112112212211211111111111111111111111", "positions_angstrom": [[1.491, 1.993, 8.849], [2.42, 4.26, 10.254], [9.067, 2.102, 5.344], [5.293, 3.959, 17.982], [9.126, 8.83, 7.501], [4.23, 6.004, 11.404], [10.117, 4.784, 8.225], [3.852, 3.66, 6.512], [1.049, 8.034, 7.568], [4.511, 8.384, 10.412], [8.272, 7.332, 5.501], [5.706, 0.946, 8.07], [7.295, 2.209, 9.672], [0.317, 10.188, 8.912], [5.2, 6.271, 7.127], [8.322, 10.027, 5.306], [3.523, 3.583, 8.073], [0.616, 0.996, 9.794], [1.199, 4.894, 13.411], [1.866, 5.843, 12.248], [8.346, 8.954, 11.82], [2.605, 4.09, 5.6], [10.39, 8.672, 8.504], [1.444, 0.572, 11.129], [8.949, 6.362, 11.598], [8.381, 2.261, 10.861], [7.312, 10.147, 11.455], [9.484, 4.85, 11.338], [1.323, 4.971, 5.975], [8.034, 4.657, 5.697], [4.728, 7.453, 6.121], [4.507, 6.543, 8.574], [7.152, 0.854, 8.822], [3.943, 8.838, 6.417], [2.379, 6.988, 9.87], [4.949, 4.838, 6.423], [10.114, 4.787, 9.83], [9.481, 3.463, 7.521], [6.614, 1.457, 5.625], [8.233, 0.871, 7.602], [0.058, 4.29, 5.235], [7.254, 10.108, 9.821], [3.771, 8.396, 12.907], [3.661, 7.75, 9.179], [1.112, 4.947, 7.603], [1.286, 8.006, 5.955], [9.824, 1.836, 10.278], [3.779, 2.03, 10.246], [4.82, 10.1, 5.99], [6.773, 6.34, 7.388], [8.279, 3.764, 11.41], [9.995, 7.945, 9.879], [9.26, 3.594, 5.904], [5.319, 1.043, 6.48], [2.774, 2.953, 9.347], [2.081, 3.621, 13.862], [4.67, 7.511, 11.837], [9.29, 6.03, 7.586], [9.034, 8.709, 5.877], [0.013, 8.662, 5.227], [8.076, 6.075, 6.504], [2.578, 8.879, 5.567], [1.52, 6.485, 5.478], [8.101, 0.973, 5.98], [4.953, 4.077, 16.369], [2.704, 5.714, 10.896], [9.515, 7.889, 11.428], [0.237, 8.166, 12.434], [3.565, 8.89, 7.996], [4.25, 2.17, 6.084], [3.086, 4.642, 21.061], [7.988, 1.087, 11.921], [7.254, 6.119, 24.083], [10.561, 10.78, 20.27], [4.542, 6.356, 24.183], [0.426, 2.261, 19.947], [2.536, 1.688, 20.655], [0.837, 5.917, 14.605], [10.396, 7.854, 20.234], [4.658, 2.454, 24.223], [8.566, 1.005, 24.225], [4.157, 2.934, 18.679], [8.101, 4.6, 21.025], [1.649, 8.193, 19.141], [10.396, 4.354, 12.556], [7.323, 8.047, 23.397], [1.759, 4.312, 22.614], [5.62, 8.069, 24.616], [0.339, 4.237, 24.202], [7.293, 10.294, 20.291], [9.259, 5.986, 18.545], [1.782, 1.64, 14.416], [3.409, 1.088, 13.151], [9.643, 5.833, 20.476], [8.494, 2.103, 21.854], [4.89, 10.569, 18.515], [9.916, 9.827, 24.018], [2.553, 7.543, 21.05], [5.504, 9.086, 14.001], [0.733, 7.795, 17.321], [7.409, 2.838, 20.14], [8.382, 8.805, 24.79], [8.669, 6.93, 22.252], [9.532, 5.856, 23.777], [6.049, 2.703, 22.79], [3.014, 1.15, 17.96], [3.072, 2.863, 23.141], [5.252, 6.144, 22.368], [4.626, 9.359, 15.796], [2.687, 5.769, 23.62], [3.336, 0.746, 24.382], [8.841, 9.76, 22.308], [6.744, 4.625, 22.635], [5.704, 4.213, 20.768], [3.797, 10.29, 22.007], [9.059, 2.361, 19.21], [10.615, 7.516, 24.263], [4.531, 9.683, 23.852], [5.307, 9.937, 20.437], [9.292, 7.456, 17.212], [4.989, 4.404, 24.698], [5.85, 0.764, 24.343], [8.377, 4.044, 23.681], [5.241, 8.001, 20.139], [7.726, 2.769, 14.767], [9.126, 9.52, 20.2], [10.862, 4.313, 20.2], [9.743, 2.548, 23.56], [2.34, 9.918, 18.57], [0.564, 1.099, 24.17], [1.359, 2.211, 18.237], [4.148, 2.923, 20.707], [7.186, 0.864, 22.717], [4.183, 6.338, 20.23], [6.778, 3.419, 18.288], [3.235, 8.097, 24.078], [2.045, 0.967, 22.649], [2.929, 6.812, 18.666], [1.651, 7.574, 22.871], [6.156, 9.518, 22.45], [0.682, 2.531, 22.11], [0.442, 5.898, 22.233], [1.193, 9.543, 22.986], [5.726, 1.58, 20.721], [6.262, 10.306, 16.877], [6.094, 7.52, 12.562], [8.252, 5.936, 16.096], [3.495, 0.32, 11.363], [2.771, 1.387, 16.024], [5.014, 5.448, 18.506], [7.55, 6.268, 14.257], [10.429, 2.254, 14.913], [8.864, 0.904, 14.688], [6.057, 4.915, 14.186], [6.72, 10.521, 14.659], [5.543, 1.634, 16.518], [5.701, 2.913, 14.823], [9.44, 3.668, 17.003], [0.767, 8.285, 14.41], [0.79, 10.329, 14.267], [9.433, 8.26, 15.12], [8.547, 8.854, 18.314], [5.852, 10.154, 12.116], [8.502, 0.724, 16.622], [3.845, 6.644, 16.322], [6.397, 7.649, 15.134]]}, "run_times": ["melt and quench of 2 cells with the learned potential PET-MAD, 64 runs (166 atoms): 2,063 to 6,003 s each on 4 vCPUs (AMD EPYC, Intel Xeon).", "r²SCAN relaxation, 128 runs (166 atoms): 557 to 3,109 s each on 16 vCPUs (AMD EPYC, Intel Xeon).", "HSE06 single point, 4 runs (166 atoms): 847 to 1,569 s each on 16 vCPUs (AMD EPYC, Intel Xeon)."]}